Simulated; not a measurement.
{"formula": "Sr2CuIn3", "space_group": "Fmmm", "property": "Bader charges", "method": {"name": "r²SCAN, with Bader's analysis of the density", "program": "our DFT code", "known_error": "In our tests on over 100 crystals, our DFT code's and VASP's mean charges of an element differed by 0.01 e in the median, and by about 0.3 e at most, in perchlorates, where our DFT code's match a calculation with all the electrons."}, "notes": ["A Bader charge is not an oxidation state: in a salt it's usually smaller, and in an alloy it also counts how the atoms share the space.", "Our own script averages the atoms' charges, and gives any maximum of the density on a bond between two like atoms of a non-metal or metalloid to those atoms.", "Electrons between the atoms, as in an electride, count as an atom's unless the density has a maximum there."], "caution": "The crystal's structure or ground state is in some doubt; see the notes after the results.", "values": {"mean_charges_e": {"Sr": 1.35, "Cu": -0.6, "In": -0.7}, "mean_basin_volumes_Å3": {"Sr": 20.7, "Cu": 24.9, "In": 34.7}}, "structure": {"cell": {"a": 8.248, "b": 9.758, "c": 16.927}, "sites": [["Sr", "8f", 0.25, 0.25, 0.25], ["Sr", "8g", 0.2489, 0, 0], ["Cu", "8i", 0, 0, 0.1672], ["In", "8i", 0, 0, 0.3254], ["In", "16m", 0, 0.2391, 0.0875]], "relaxed_in": "r²SCAN", "starting_structure": "a guess, made by putting other elements into a known structure and scaling its cell"}, "ground_state": {"method": "r²SCAN", "program": "our DFT code", "energy_above_hull_meV_per_atom": 78, "magnetic_order": "none"}, "notes_on_the_results": {"notes": ["The remaining notes are on the crystal's structure and ground state.", "Another structure of this formula, one from Alexandria in space group Cm, lies 28 meV per atom below the crystal."]}, "run_times": {"this_property": ["Our DFT code, r²SCAN single point with Bader charges (12 atoms, 252 k-points): 16 s on 16 vCPUs (Intel Xeon)."]}}